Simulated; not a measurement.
{"formula": "V3Cr2Ru", "space_group": "P4/mmm", "property": "Bader charges", "method": {"name": "r²SCAN, with Bader's analysis of the density", "program": "our DFT code", "known_error": "In our tests on over 100 crystals, our DFT code's and VASP's mean charges of an element differed by 0.01 e in the median, and by about 0.3 e at most, in perchlorates, where our DFT code's match a calculation with all the electrons."}, "notes": ["Sites are numbered by element in the order of the structure's list, and are given only where an element's atoms differ by 0.05 e or more.", "A Bader charge is not an oxidation state: in a salt it's usually smaller, and in an alloy it also counts how the atoms share the space.", "Our own script averages the atoms' charges, and gives any maximum of the density on a bond between two like atoms of a non-metal or metalloid to those atoms.", "Electrons between the atoms, as in an electride, count as an atom's unless the density has a maximum there.", "The remaining notes are on the crystal's structure and ground state.", "r²SCAN puts the magnetic metals Cr, Fe and Co too low in energy beside many of their compounds, so one that has been made can seem unstable, most of all where that element is among its competing phases.", "r²SCAN can give a metal moments that are too large, or that the real one lacks, and can choose the wrong order."], "structure": {"cell": {"a": 2.947, "c": 8.87}, "sites": [["V", "1a", 0, 0, 0], ["V", "2g", 0, 0, 0.3269], ["Cr", "2h", 0.5, 0.5, 0.1657], ["Ru", "1d", 0.5, 0.5, 0.5]], "relaxed_in": "r²SCAN", "starting_structure": "a calculated one from the Open Quantum Materials Database"}, "values": {"mean_charges_e": {"V": 0.67, "Cr": -0.38, "Ru": -1.24}, "charges_of_unlike_sites_e": {"V1": 0.52, "V2": 0.74}, "mean_basin_volumes_Å3": {"V": 10.7, "Cr": 13.6, "Ru": 17.9}}, "ground_state": {"method": "r²SCAN", "program": "our DFT code", "energy_above_hull_meV_per_atom": 41, "magnetic_order": "ferrimagnetic"}, "run_times": {"this_property": ["Our DFT code, r²SCAN single point with Bader charges (6 atoms, 1,152 k-points, spin-polarised): 84 s on 4 vCPUs (AMD EPYC)."]}}